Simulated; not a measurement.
{"formula": "Mg3Fe2O7", "space_group": "Cmc2_1", "property": "band gap", "method": {"name": "HSE06, without phonons or spin–orbit coupling", "program": "dft", "known_error": "In our tests on 44 magnetic insulators of 3d metals, HSE06 missed the measured gap, mostly an edge of absorption, by 0.7 eV on average, and was usually too wide."}, "notes": ["Whether the gap is direct is judged in the zone of the magnetic cell, which is twice as large as the crystal's primitive cell and folds its bands.", "HSE06 can hold up moments and open a false gap in a compound that is really a metal, as many with one d electron or a mixed valence are.", "The remaining notes are on the crystal's structure and ground state.", "r²SCAN+U can choose the wrong magnetic order, or give one to a crystal that really has none."], "structure": {"cell": {"a": 17.212, "b": 5.037, "c": 5.397}, "sites": [["Mg", "4a", 0, 0.2392, 0], ["Mg", "8b", 0.1912, 0.2436, 0.1574], ["Fe", "8b", 0.1047, 0.248, 0.579], ["O", "4a", 0, 0.378, 0.6278], ["O", "8b", 0.0783, 0.0613, 0.2384], ["O", "8b", 0.1324, 0.4535, 0.8868], ["O", "8b", 0.2056, 0.129, 0.528]], "relaxed_in": "r²SCAN+U (U = 2.5 eV on Fe)", "starting_structure": "a calculated one from the Alexandria database"}, "values": {"band_gap_eV": 1.5, "gap_type": "direct", "least_direct_gap_eV": 1.5, "sizes_of_the_largest_moments_within_atomic_spheres_μB": {"Fe": 3.31}}, "ground_state": {"method": "r²SCAN+U", "program": "dft", "energy_above_hull_meV_per_atom": 103, "band_gap_eV": 0.53, "magnetic_order": "antiferromagnetic"}, "run_times": {"this_property": ["HSE06 single point with band energies (48 atoms, 16 k-points, bands at 4 k-points, spin-polarised): 83 s on 32 vCPUs (AMD EPYC)."]}}